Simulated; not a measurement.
{"formula": "La5Ag3", "space_group": "P4/mmm", "property": "relaxed structure and formation energy", "method": {"name": "r²SCAN", "program": "dft", "known_error": "On alloys and other crystals with few anions or none in our tests, it missed measured formation enthalpies by 0.05 eV per atom and volumes by 1.5% on average. Its competing phases and elements may have used any of our builds. Put on one zero, their energies agreed within 0.13 meV per atom in nine of ten, but about one magnetic run in fifty ended in another state."}, "notes": ["The hull is built from a list of measured and predicted phases of these elements, in the same method. Most of those were relaxed by a learned potential and then loosely by DFT, which in a few left the potential's cell as it was.", "In our tests the cohesive energies of 22 transition metals missed by 0.4 eV per atom on average, and a compound carries its elements' errors in proportion.", "The states at the Fermi level are averaged over about 0.1 eV.", "A label such as La1 counts that element's sites, in the structure's order.", "The formation energy is relative to double hcp La and fcc Ag.", "Our list of phases has no other structure of this formula, so none was compared.", "r²SCAN can give a metal moments that are too large, or that the real one lacks, and can choose the wrong order."], "caution": "Some of these results are doubtful; see the notes after them.", "structure": {"cell": {"a": 3.83, "c": 16.703}, "sites": [["La", "1a", 0, 0, 0], ["La", "2g", 0, 0, 0.2257], ["La", "2h", 0.5, 0.5, 0.3878], ["Ag", "1b", 0, 0, 0.5], ["Ag", "2h", 0.5, 0.5, 0.1162]], "relaxed_in": "r²SCAN", "before_relaxation": {"source": "a calculated one from the Alexandria database", "space_group": "P4/mmm", "cell": {"a": 3.827, "c": 16.533}, "sites": [["La", "1a", 0, 0, 0], ["La", "2g", 0, 0, 0.2294], ["La", "2h", 0.5, 0.5, 0.3856], ["Ag", "1b", 0, 0, 0.5], ["Ag", "2h", 0.5, 0.5, 0.1176]]}}, "values": {"formation_energy_eV_per_atom": -0.198, "energy_above_hull_meV_per_atom": 5, "cohesive_energy_eV_per_atom": 3.73, "band_gap_eV": 0.0, "states_at_fermi_level_per_eV_per_atom": 0.99, "unenhanced_sommerfeld_coefficient_mJ_per_K2_per_mol_of_atoms": 2.34, "density_g_per_cm3": 6.9, "volume_Å3_per_atom": 30.62, "magnetic_order": "antiferromagnetic", "kind_of_order_is_decided_in_this_method": false, "net_moment_μB_per_formula_unit": 0.0, "dimensions_of_bonding": 3, "is_polar": false, "nearest_neighbours_Å": {"La–Ag": 3.27}, "neighbours": {"La1": "8 Ag at 3.33 Å and 6 La (2 at 3.77 and 4 at 3.83 Å)", "La2": "4 Ag at 3.27 Å and 9 La (1 at 3.77 and 8 at 3.83 Å)", "La3": "4 Ag at 3.29 Å and 9 La (1 at 3.75 and 8 at 3.83 Å)", "Ag1": "8 La at 3.29 Å [cube]", "Ag2": "8 La (4 at 3.27 and 4 at 3.33 Å)"}, "shortest_distances_of_other_pairs_Å": {"Ag–Ag": 3.83}, "lowest_mixture_of_other_formulas": [{"formula": "La2Ag", "space_group": "Pnma", "share_of_atoms": 0.75, "formation_energy_eV_per_atom": -0.181, "structure_is_by_analogy": true}, {"formula": "LaAg", "space_group": "Pnma", "share_of_atoms": 0.25, "formation_energy_eV_per_atom": -0.268, "structure_is_by_analogy": true}], "energy_above_that_mixture_meV_per_atom": 5}, "notes_on_the_results": {"notes": ["DFT reaches this structure both by itself and after a learned potential has taken the relaxation's first steps. No distortion of lower symmetry was looked for, except any that an order of spins or orbitals brings, so the crystal may be unstable against one.", "The magnetic order is undecided, since the lowest states are too close to rank with confidence."]}, "run_times": {"relaxation_and_ground_state": ["The learned potential PET-MAD, first guess at the structure, which DFT may not use (8 atoms): 13 s on 4 vCPUs (AMD EPYC).", "r²SCAN single point, 11 runs (8 atoms): from 14 s (243 k-points, light settings) to 70 s (243 k-points, spin-polarised, light settings) on 4 vCPUs (AMD EPYC), summing to 6.7 min.", "r²SCAN single point, 14 runs (spin-polarised): from 17 s (8 atoms, 507 k-points) to 56 s (16 atoms, 128 k-points, light settings) on 16 vCPUs (AMD EPYC), summing to 8.2 min.", "r²SCAN relaxation (8 atoms, 196 k-points, spin-polarised, 6 steps): 24 s on 16 vCPUs (AMD EPYC).", "r²SCAN relaxation (8 atoms, 64 k-points, spin-polarised, 4 steps): 28 s on 4 vCPUs (AMD EPYC).", "r²SCAN single point with band energies (16 atoms, 196 k-points, bands at 90 k-points, spin-polarised): 79 s on 16 vCPUs (AMD EPYC).", "Together these used 3.1 vCPU-hours."]}}